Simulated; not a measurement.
{"material": "amorphous SiO₂/largely crystalline HfO₂ with an oxide layer of 75% Y and 25% Nb", "family": "dipole layers between amorphous silica and largely crystalline hafnia", "design": {"dopant": "Nb", "codopant": "Y", "share": 75}, "added_cations_1e14_per_cm2": {"Nb": 1.81, "Y": 5.44}, "method": "Learned potentials made this structure. NEP89 quenched the two films, and PET-MAD relaxed them, and then, with every mass set to 25 u, melted the middle of the stack at 5000 K, held it at 3200 K for 4.5 ps, cooled it to 1400 K in 9 ps and then to 100 K, and relaxed it. r²SCAN at 500 eV (PAW, Γ point, dipole correction) then relaxed it for up to 12 steps, towards 0.12 eV/Å. Atoms tagged 0 stayed where the potentials put them, and those tagged 2 moved as one body. The undoped stacks' and crystalline oxides' values were calculated beforehand in the DFT code, with the same PAW files. A threshold shift is the vacuum step of a blank, which is the same stack with a layer of HfO₂, less this stack's.", "check_against_measurements": "This method missed its check: for six elements, differences between mean shifts were 0.32 V off, where 0.25 was allowed and predicting no change gives 0.44. That supports a large change's direction, and not its size. The other quantities are unchecked. No measured shift was compared for Nb. Measured with Y alone, in other stacks: −0.14 V for 0.1 nm of its oxide, and −0.22 V for 0.7 nm (Zheng et al., IEEE Transactions on Electron Devices, 2022).", "limits": "There is no silicon channel, gate metal or fixed charge, and the layer was put at the interface by hand. The potentials have no explicit long-range electrostatics. PET-MAD's energies favour large dipoles more than r²SCAN's do, so it probably exaggerates differences between layers. The slab's free faces can set its gap. The melt's height is fixed by an assumed volume for each oxide, which the added thickness mostly repeats.", "note": "This is one small glass. Its step scatters from glass to glass by 0.6 to 1.2 V, depending on the layer, so only the mean of many is a prediction. A state's shares are as the DFT code divides it among the atoms, and another division would give other shares.", "zero_of_the_shifts": "The blank only adds HfO₂ to HfO₂, which should shift nothing, yet its vacuum step lies 0.26 ± 0.05 V from that of the stack with no layer, for an unknown cause. So the zero of these shifts is unsure by about that much, and those from the blank were mostly more negative than the measured ones.", "threshold_shift_of_all_cells_V": {"mean": -0.374, "standard_error": 0.071, "cells": 128, "mean_from_the_stack_with_no_layer": -0.109}, "r2SCAN": {"vacuum_step_hafnia_less_silica_eV": -2.556, "slab_gap_eV": 2.959, "highest_filled_state_shares": {"O": 0.95, "Si": 0.04, "Hf": 0.0, "Y": 0.01, "Nb": 0.0}, "lowest_empty_state_shares": {"O": 0.32, "Si": 0.02, "Hf": 0.01, "Y": 0.01, "Nb": 0.64}, "threshold_shift_V": 0.881, "largest_force_left_eV_per_angstrom": 0.07, "dopants": {"Nb": {"effective_coordination_number": 4.76, "oxygen_bond_angstrom": 1.942, "share_of_its_oxygens_on_Si": 0.45, "share_of_its_oxygens_on_Hf": 0.64}, "Y": {"effective_coordination_number": 4.87, "oxygen_bond_angstrom": 2.242, "share_of_its_oxygens_on_Si": 0.63, "share_of_its_oxygens_on_Hf": 0.41}}, "Si_O_Si_bridges": 40, "oxygens_on_one_Si": 16, "O_O_bonds": 0}, "structure_from_the_learned_potentials": {"cell_angstrom": [10.5, 10.5, 30.0], "elements": "O O O Si O O O Si Si Si O O O O Si O O O O O O O O O O Si Si O O O Si Si O Si O O Si O O O Si Si Si O Si O O Si O O O O O O O O Si O Si O O Si Si O Si O Si Si O Si O O O Hf O O Hf O O Hf O O O Hf O O Hf Hf Hf O O Hf Hf O O O Hf Hf O O O O O O O Hf O Hf Hf Hf O O O O O O O Hf O O Hf O O Hf O Hf O O O Hf Hf O Hf O O O O O O O O Hf Hf O Y O Y O Nb O Nb Y Y O O Y Y O O O O O O O O O", "tags": "1001110110101101100000101001101011100010000010100111001000101100001101112212211111121222211122112122221221111212122211112211211111112121122221211111111111111111111111", "positions_angstrom": [[7.062, 4.138, 11.915], [8.244, 7.063, 5.469], [1.873, 1.411, 7.288], [1.147, 1.845, 12.419], [0.24, 1.634, 13.725], [2.2, 6.248, 10.52], [1.326, 9.439, 7.557], [7.368, 5.719, 11.431], [9.798, 2.674, 9.918], [7.905, 9.722, 8.764], [4.502, 3.574, 13.616], [9.821, 8.393, 6.747], [2.294, 6.184, 15.769], [2.266, 8.266, 12.245], [4.308, 3.884, 6.677], [2.402, 9.626, 9.965], [6.015, 2.836, 9.954], [9.495, 9.501, 9.094], [7.973, 9.884, 5.554], [5.726, 4.216, 5.954], [7.394, 2.097, 5.821], [3.8, 10.243, 7.782], [7.748, 6.766, 16.365], [7.485, 3.846, 7.871], [7.437, 5.733, 9.79], [7.238, 3.66, 6.258], [0.405, 1.994, 7.037], [0.45, 2.324, 11.015], [5.464, 1.366, 15.604], [1.698, 5.361, 8.024], [5.696, 10.264, 15.418], [2.68, 9.256, 8.405], [3.842, 3.88, 10.921], [2.801, 9.691, 11.547], [8.424, 2.095, 10.536], [7.784, 0.582, 7.884], [1.443, 4.853, 6.494], [3.001, 4.612, 5.983], [2.034, 0.501, 12.173], [8.394, 4.509, 5.479], [8.338, 4.94, 8.728], [3.43, 1.327, 7.678], [1.965, 6.646, 8.963], [0.536, 7.417, 9.02], [6.316, 6.274, 15.56], [4.382, 4.26, 8.281], [9.504, 4.25, 9.666], [0.031, 8.687, 8.15], [7.431, 8.528, 7.726], [4.356, 9.743, 11.815], [9.754, 5.152, 14.656], [6.86, 4.841, 15.077], [0.649, 3.451, 6.401], [0.347, 5.81, 5.69], [7.1, 9.691, 10.128], [4.195, 2.248, 6.59], [9.213, 5.822, 6.005], [9.158, 5.789, 7.632], [3.489, 4.024, 12.486], [9.852, 1.128, 6.157], [3.061, 5.59, 12.83], [9.655, 6.253, 13.437], [8.248, 0.815, 6.33], [3.086, 7.684, 8.345], [8.273, 8.459, 6.31], [10.147, 2.132, 8.433], [2.068, 6.676, 12.081], [4.52, 3.267, 9.583], [3.798, 1.894, 9.15], [7.036, 2.62, 11.185], [0.724, 6.31, 12.967], [8.852, 5.902, 12.109], [9.211, 1.064, 22.255], [5.288, 9.9, 22.956], [6.14, 7.497, 14.566], [4.014, 2.758, 24.154], [5.487, 6.221, 22.643], [7.829, 9.597, 20.08], [9.553, 7.951, 21.793], [3.217, 4.612, 20.193], [7.712, 5.605, 19.476], [10.312, 2.498, 20.36], [9.59, 3.586, 18.131], [2.907, 7.783, 23.9], [5.149, 6.27, 16.694], [1.119, 4.434, 22.46], [5.381, 2.688, 22.613], [7.841, 1.021, 23.791], [0.45, 6.43, 22.443], [7.608, 2.623, 20.064], [10.208, 5.836, 17.239], [8.778, 0.903, 19.686], [2.667, 4.437, 23.763], [3.468, 9.738, 24.348], [9.083, 3.983, 22.042], [7.225, 7.016, 21.622], [0.049, 2.632, 22.72], [3.55, 0.929, 20.128], [6.086, 8.169, 23.445], [6.936, 6.008, 24.141], [3.873, 4.341, 22.118], [6.402, 4.406, 22.236], [2.147, 0.975, 18.545], [8.801, 9.542, 23.754], [1.213, 8.378, 22.99], [8.585, 4.528, 16.46], [10.086, 5.914, 20.31], [6.111, 9.624, 18.772], [8.927, 4.106, 20.021], [8.062, 7.642, 23.315], [4.661, 0.928, 18.349], [9.21, 2.691, 24.273], [4.376, 8.479, 18.371], [1.536, 2.767, 24.325], [1.638, 6.192, 24.204], [1.191, 0.775, 22.785], [4.965, 9.691, 20.595], [8.393, 7.539, 19.995], [8.51, 2.76, 15.584], [2.132, 6.424, 20.713], [10.298, 9.871, 22.192], [3.941, 7.811, 22.242], [9.125, 9.71, 15.877], [6.032, 2.526, 18.747], [6.225, 0.078, 24.531], [5.907, 5.813, 18.551], [1.655, 4.635, 18.757], [2.451, 2.711, 20.246], [10.052, 8.07, 18.817], [3.517, 8.009, 20.141], [0.96, 2.647, 18.619], [2.335, 9.637, 20.214], [7.973, 4.334, 23.639], [4.78, 6.23, 20.272], [6.504, 0.959, 22.227], [10.367, 10.225, 20.3], [4.582, 4.193, 18.749], [6.735, 2.773, 24.121], [9.366, 6.067, 23.651], [3.891, 0.961, 22.278], [4.092, 6.049, 24.162], [0.979, 9.668, 18.581], [2.766, 1.157, 23.924], [5.067, 2.333, 20.512], [3.31, 7.893, 16.434], [6.429, 6.919, 11.849], [6.312, 9.093, 11.986], [2.078, 3.196, 12.846], [0.66, 6.351, 18.678], [1.752, 9.753, 16.683], [7.912, 8.502, 15.32], [1.474, 4.616, 14.863], [10.035, 1.244, 15.731], [1.424, 2.581, 16.447], [4.165, 9.721, 15.39], [3.145, 0.938, 16.524], [6.441, 2.835, 14.189], [2.031, 7.673, 18.399], [6.81, 9.888, 14.235], [9.041, 7.658, 14.022], [6.641, 1.655, 12.392], [7.216, 0.878, 18.35], [6.457, 9.44, 16.638], [6.89, 4.101, 17.662], [6.786, 7.726, 18.765], [10.121, 0.862, 18.087]]}, "structure_after_r2SCAN": {"cell_angstrom": [10.5, 10.5, 30.0], "elements": "O O O Si O O O Si Si Si O O O O Si O O O O O O O O O O Si Si O O O Si Si O Si O O Si O O O Si Si Si O Si O O Si O O O O O O O O Si O Si O O Si Si O Si O Si Si O Si O O O Hf O O Hf O O Hf O O O Hf O O Hf Hf Hf O O Hf Hf O O O Hf Hf O O O O O O O Hf O Hf Hf Hf O O O O O O O Hf O O Hf O O Hf O Hf O O O Hf Hf O Hf O O O O O O O O Hf Hf O Y O Y O Nb O Nb Y Y O O Y Y O O O O O O O O O", "tags": "1001110110101101100000101001101011100010000010100111001000101100001101112212211111121222211122112122221221111212122211112211211111112121122221211111111111111111111111", "positions_angstrom": [[7.113, 4.193, 11.799], [8.244, 7.063, 5.469], [1.873, 1.411, 7.288], [1.182, 1.927, 12.28], [0.165, 1.697, 13.478], [2.288, 6.275, 10.492], [1.326, 9.439, 7.557], [7.236, 5.783, 11.302], [9.797, 2.694, 9.888], [7.905, 9.722, 8.764], [4.394, 3.732, 13.675], [9.821, 8.393, 6.747], [2.116, 6.609, 15.691], [2.382, 8.365, 12.234], [4.308, 3.884, 6.677], [2.384, 9.655, 9.953], [6.045, 2.852, 9.862], [9.495, 9.501, 9.094], [7.973, 9.884, 5.554], [5.726, 4.216, 5.954], [7.394, 2.097, 5.821], [3.8, 10.243, 7.782], [7.675, 7.149, 16.02], [7.485, 3.846, 7.871], [7.381, 5.787, 9.684], [7.238, 3.66, 6.258], [0.405, 1.994, 7.037], [0.536, 2.384, 10.873], [5.558, 1.72, 15.388], [1.698, 5.361, 8.024], [5.781, 10.641, 15.098], [2.68, 9.256, 8.405], [3.911, 3.921, 10.927], [2.862, 9.794, 11.496], [8.456, 2.087, 10.555], [7.784, 0.582, 7.884], [1.443, 4.853, 6.494], [3.001, 4.612, 5.983], [2.113, 0.606, 12.117], [8.394, 4.509, 5.479], [8.338, 4.94, 8.728], [3.43, 1.327, 7.678], [1.965, 6.646, 8.963], [0.536, 7.417, 9.02], [6.312, 6.699, 15.091], [4.382, 4.26, 8.281], [9.472, 4.271, 9.698], [0.031, 8.687, 8.15], [7.431, 8.528, 7.726], [4.414, 9.874, 11.722], [9.739, 5.468, 14.401], [6.88, 5.286, 14.607], [0.649, 3.451, 6.401], [0.347, 5.81, 5.69], [7.114, 9.675, 10.133], [4.195, 2.248, 6.59], [9.213, 5.822, 6.005], [9.158, 5.789, 7.632], [3.458, 4.106, 12.457], [9.852, 1.128, 6.157], [2.982, 5.678, 12.831], [9.61, 6.558, 13.189], [8.248, 0.815, 6.33], [3.086, 7.684, 8.345], [8.273, 8.459, 6.31], [10.147, 2.132, 8.433], [2.1, 6.804, 11.993], [4.53, 3.267, 9.566], [3.798, 1.894, 9.15], [7.042, 2.647, 11.102], [0.661, 6.515, 12.691], [8.679, 6.209, 11.957], [9.226, 1.54, 21.79], [5.303, 10.376, 22.491], [6.237, 7.943, 14.11], [4.029, 3.234, 23.689], [5.502, 6.697, 22.178], [7.865, 10.057, 19.678], [9.57, 8.423, 21.335], [3.233, 5.076, 19.734], [7.723, 6.046, 18.966], [10.326, 2.978, 19.941], [9.598, 4.009, 17.699], [2.922, 8.259, 23.435], [5.108, 6.726, 16.186], [1.134, 4.91, 21.996], [5.396, 3.164, 22.148], [7.856, 1.497, 23.327], [0.465, 6.906, 21.978], [7.613, 3.123, 19.601], [10.083, 6.322, 16.892], [8.782, 1.383, 19.288], [2.682, 4.912, 23.298], [3.483, 10.214, 23.884], [9.095, 4.463, 21.587], [7.25, 7.458, 21.162], [0.064, 3.108, 22.255], [3.555, 1.398, 19.681], [6.102, 8.645, 22.98], [6.951, 6.484, 23.676], [3.888, 4.817, 21.653], [6.417, 4.882, 21.771], [2.181, 1.445, 18.093], [8.816, 10.018, 23.289], [1.228, 8.854, 22.526], [8.552, 4.946, 16.094], [10.103, 6.38, 19.855], [6.137, 10.082, 18.394], [8.949, 4.588, 19.572], [8.077, 8.118, 22.85], [4.682, 1.357, 17.942], [9.225, 3.167, 23.808], [4.403, 8.924, 17.934], [1.551, 3.242, 23.861], [1.653, 6.668, 23.739], [1.206, 1.251, 22.32], [4.978, 10.151, 20.176], [8.422, 7.983, 19.544], [8.461, 3.15, 15.256], [2.139, 6.896, 20.268], [10.314, 10.347, 21.727], [3.956, 8.287, 21.777], [9.247, 10.018, 15.726], [6.037, 2.978, 18.296], [6.24, 0.554, 24.066], [5.905, 6.298, 18.059], [1.653, 5.094, 18.327], [2.459, 3.175, 19.812], [10.089, 8.547, 18.403], [3.522, 8.474, 19.694], [0.985, 3.096, 18.203], [2.359, 10.121, 19.781], [7.988, 4.81, 23.174], [4.78, 6.696, 19.79], [6.519, 1.435, 21.762], [10.393, 10.702, 19.855], [4.57, 4.665, 18.282], [6.75, 3.249, 23.657], [9.381, 6.543, 23.186], [3.906, 1.437, 21.813], [4.107, 6.525, 23.697], [1.004, 10.137, 18.152], [2.782, 1.633, 23.459], [5.066, 2.828, 20.055], [3.275, 8.354, 16.044], [6.105, 6.809, 11.684], [6.264, 8.99, 11.924], [2.053, 3.281, 12.754], [0.692, 6.822, 18.203], [1.806, 10.222, 16.26], [8.017, 8.914, 15.051], [1.482, 4.985, 14.685], [9.972, 1.626, 15.449], [1.414, 3.045, 16.058], [4.25, 10.121, 14.988], [3.202, 1.396, 16.058], [6.477, 3.185, 13.972], [2.05, 8.189, 18.0], [6.976, 10.278, 13.991], [9.132, 8.011, 13.773], [6.531, 1.804, 12.338], [7.246, 1.328, 17.946], [6.505, 9.8, 16.315], [6.818, 4.541, 17.187], [6.789, 8.183, 18.385], [10.15, 1.341, 17.708]]}, "run_times": ["melt and quench of 2 cells with the learned potential PET-MAD, 64 runs (166 atoms): 2,129 to 5,341 s each on 4 vCPUs (AMD EPYC, Intel Xeon).", "r²SCAN relaxation, 128 runs (166 atoms): 112 to 781 s each on 16 vCPUs (AMD EPYC, Intel Xeon).", "HSE06 single point, 4 runs (166 atoms): 390 to 720 s each on 16 vCPUs (AMD EPYC, Intel Xeon)."]}